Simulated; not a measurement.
{"formula": "Tm3Ni13B2", "space_group": "P6/mmm", "property": "electric field gradients and quadrupole couplings", "method": {"name": "r²SCAN", "program": "our DFT code", "known_error": "In our tests on 74 crystals, none a known magnet or with a U, 83 quadrupole couplings lay typically 10% from the measured ones, but small ones can be far off, and in four salts with nearly degenerate d orbitals Fe's Mössbauer splittings were mostly 1.6 to 3 times too large."}, "notes": ["The gradients are for atoms at rest. Vzz is the tensor's principal value of largest size. A coupling is the size of eQVzz/h, for the isotope's tabulated quadrupole moment Q (Stone, IAEA, INDC(NDS)-0833, 2021). A site's number counts its element's sites in the structure's order.", "The gradients are those of the magnetic state, whose order, uneven filling of the orbitals or slight distortion can give a site a gradient or an asymmetry that the structure's symmetry forbids. Where it makes a site's atoms differ, the largest is given. An NQR line leaves out the hyperfine field of that order, which would split it.", "In our tests on five metals of lanthanides with 4f in the core, each relaxed in both codes, our DFT code's and VASP's gradients at atoms other than the lanthanide and Pt differed by up to a quarter, and small ones and their asymmetries by more.", "Any hyperfine field from the 4f moments of Tm is left out.", "The remaining notes are on the crystal's structure and ground state.", "Tm is calculated as trivalent, with its 4f electrons held in the core, so their moment and levels are left out. Its PAW file is pslibrary's, regenerated with an added f projector that was set by agreement with VASP."], "caution": "Some of these results are doubtful; see the notes after them.", "structure": {"cell": {"a": 4.86, "c": 10.778}, "sites": [["Tm", "1a", 0, 0, 0], ["Tm", "2e", 0, 0, 0.327], ["Ni", "3g", 0.5, 0, 0.5], ["Ni", "4h", "1/3", "2/3", 0.3198], ["Ni", "6i", 0.5, 0, 0.1342], ["B", "2c", "1/3", "2/3", 0]], "relaxed_in": "r²SCAN", "starting_structure": "a calculated one from the Materials Project"}, "values": {"sites": {"Tm1": {"Vzz_1e21_V_per_m2": null}, "Tm2": {"Vzz_1e21_V_per_m2": null}, "Ni1": {"Vzz_1e21_V_per_m2": -0.58, "asymmetry": 0.82, "isotope": "61Ni", "quadrupole_coupling_size_MHz": 2.28, "highest_NQR_line_MHz": 1.26}, "Ni2": {"Vzz_1e21_V_per_m2": null}, "Ni3": {"Vzz_1e21_V_per_m2": -3.98, "asymmetry": 0.11, "isotope": "61Ni", "quadrupole_coupling_size_MHz": 15.6, "highest_NQR_line_MHz": 7.82}, "B": {"Vzz_1e21_V_per_m2": -0.69, "asymmetry": 0.0, "Vzz_axis": "along c", "isotope": "11B", "quadrupole_coupling_size_MHz": 0.68, "highest_NQR_line_MHz": 0.34}}}, "ground_state": {"method": "r²SCAN", "program": "our DFT code", "energy_above_hull_meV_per_atom": 3, "magnetic_order_without_4f_moments": "antiferromagnetic", "kind_of_order_is_decided_in_this_method": false}, "notes_on_the_results": {"notes": ["In 10²¹ V/m², Vzz comes out as +16.8 (asymmetry 0.00) at Tm1 and +14.7 (asymmetry 0.00) at Tm2. That isn't given as a value, since the 4f electrons are frozen as a round shell, which leaves out their own gradient.", "In 10²¹ V/m², Vzz comes out as +0.29 (asymmetry 0.00) at Ni2. That isn't given as a value, since it changes much with the k-points.", "By Löwdin's projections, B's p orbital along the axis of Vzz holds 1.03 electrons, and the two across it 0.90 each on average. These counts move charge from anions to cations, so they compare only between sites with like neighbours, and to about 0.03 electron. In our tests an imbalance of under 0.2 electron followed the gradient poorly.", "The gradient at Ni1 and Ni3 is less sure than the known error says. In our repeats of gradients over 0.3 × 10²¹ V/m² that passed our other checks, our DFT code's and VASP's sizes differed by over a quarter at 17 of 48 sites of Ni and 12 of 44 of Ir, against 4% of all others.", "At Ni1 and Ni3, a coarser mesh of k-points may change the gradient by up to a quarter, or by 0.04 × 10²¹ V/m² where it is small.", "Where the asymmetry is near 1, Vzz's sign and axis say little.", "The remaining notes are on the crystal's structure and ground state.", "The magnetic order is undecided, since the lowest states are too close to rank with confidence. DFT often gives a metal weak moments, outside its 4f shells, that the real one lacks, so this one's may not be real. In the real crystal, ordered 4f spins can induce such weak moments, and set their order."]}, "run_times": {"this_property": ["Our DFT code, r²SCAN single point with electric field gradients, 2 runs (36 atoms, spin-polarised): 53 s (162 k-points) and 2.3 min (363 k-points) on 16 vCPUs.", "Our DFT code, r²SCAN single point (36 atoms, 300 k-points, spin-polarised): 77 s on 16 vCPUs (Intel Xeon).", "Together these used 71 vCPU-minutes."]}}